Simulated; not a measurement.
{"formula": "CsCuS4", "space_group": "P2_12_12_1", "property": "point defect", "of": {"defect": "N on S's site", "site": ["S", "4a", 0.1506, 0.3597, 0.8486]}, "method": {"name": "r²SCAN+rVV10 supercell at one k-point, searched from several starting structures in PBEsol, corrected for its size, and set against HSE06's band edges", "program": "VASP 6.6.1, with our DFT code for the band edges and the permittivity, and pydefect 0.10.1 for the correction", "known_error": "Twenty-four acceptors' levels were 0.26 eV from measured ones on average, and mostly too deep; formation energies were 0.5 eV off for Schottky and Frenkel pairs, nearly all in halides, and a like calculation of neutral oxygen vacancies was 0.8 eV off."}, "notes": ["N₂ is taken as no richer than at 1000 K and 1 bar, and all else is at 0 K.", "The remaining notes are on the crystal's structure and ground state.", "r²SCAN+rVV10 puts Cu's and Ag's filled d levels too high, so such a compound's gap is typically 0.6 to 1.1 eV too narrow, and can close."], "caution": "Some of these results are doubtful; see the notes after them.", "values": {"host_band_gap_eV": 2.85, "stable_charges": [1, 0, -1], "transition_levels": [{"charges": "+1/0", "above_valence_band_eV": 0.7, "below_conduction_band_eV": 2.15}, {"charges": "0/-1", "above_valence_band_eV": 1.64, "below_conduction_band_eV": 1.21}], "formation_energy_with_fermi_level_at_valence_band_top_eV": {"+1": 1.83, "0": 2.53, "-1": 4.17}, "formation_energy_with_fermi_level_in_mid_gap_eV": 2.53, "growth_for_these_energies": {"favours_the_defect": "most", "chemical_potentials_from_elements_at_0_K_eV": {"N": -1.03, "S": -0.05}, "in_equilibrium_with": ["N₂ gas at 1000 K and 1 bar", "solid Cs₂S₅ from the Materials Project", "solid CuS₂ from the Materials Project", "solid CsCu₃S₃ from Alexandria"]}, "unpaired_electrons": {"+1": 0, "0": 1, "-1": 0}, "capture_of_a_carrier": {"charge_before": -1, "captures": "hole", "zero_phonon_line_eV": 1.64, "relaxation_energy_eV": 0.52, "mean_phonon_energy_meV": 34, "huang_rhys_factor": 15.0, "classical_barrier_to_nonradiative_capture_eV": 0.61, "emission_peak_if_radiative_eV": 1.12, "emission_width_at_300_K_eV": 0.41}}, "structure": {"cell": {"a": 5.208, "b": 8.713, "c": 13.472}, "sites": [["Cs", "4a", 0.1633, 0.0713, 0.3353], ["Cu", "4a", 0.0338, 0.1423, 0.0623], ["S", "4a", 0.0682, 0.568, 0.9239], ["S", "4a", 0.1212, 0.706, 0.5926], ["S", "4a", 0.1506, 0.3597, 0.8486], ["S", "4a", 0.1818, 0.9007, 0.0963]], "relaxed_in": "r²SCAN+rVV10", "starting_structure": "a measured one from the Crystallography Open Database"}, "ground_state": {"method": "r²SCAN+rVV10", "program": "our DFT code", "energy_above_hull_meV_per_atom": 5, "magnetic_order": "none"}, "notes_on_the_results": {"notes": ["Charges from +1 to −1 were calculated, in a supercell of 48 atoms whose images lie 10.2 Å apart. There, at one mean-value k-point, away from Γ, VASP relaxed eleven defect structures with PBEsol, and then, with r²SCAN+rVV10, the best at each charge that the defect held. A relaxation stops, often at its first step in the second functional, once it is predicted to gain under 4 meV more in the first or 8 meV in the second, and that gain is counted. One that runs out of steps may have up to 50 meV left. The size correction (after Kumagai and Oba) uses a static permittivity of 5.4 to 8.6 by axis. Of three sites it is on the one that is lowest at a charge of −1, by 0.48 and 0.74 eV in PBEsol. Its other charges were started only there, and on another site its levels may differ. Of the four sites that S has, only three were calculated.", "Aligned by the mean electrostatic potential, HSE06's valence-band top lies 0.55 eV below r²SCAN+rVV10's, and its conduction-band bottom 0.31 eV above r²SCAN+rVV10's, whose gap is 1.99 eV with the supercell's settings. Unless it is said below, a deep level stays put while those edges move, so its depth changes by that edge's shift.", "At a charge of −1, it has 2 S at 1.70 to 1.78 Å and 1 Cu at 2.13 Å, where S had 2 S at 2.11 Å and 1 Cu at 2.33 Å. At a charge of 0, with one unpaired electron and 64% of the atoms' spin on one N and one S, it has 2 S at 1.70 Å and 1 Cu at 2.07 Å, where S had 2 S at 2.11 Å and 1 Cu at 2.33 Å, and lies 0.5 Å off the site. At a charge of +1, it has 2 S at 1.67 Å and 1 Cu at 2.06 Å, where S had 2 S at 2.11 Å and 1 Cu at 2.33 Å, and lies 0.6 Å off the site.", "These energies put the crystal 5 meV per atom above its competing phases of other formulas, which is within the functional's error, so it is taken as level with them, which narrows the chemical potentials' range or fixes them.", "At a charge of −1 the defect can capture a hole from the valence-band top, which frees 1.64 eV. The atoms then move, by 5.1 amu^½ Å in mass-weighted distance, and give 0.52 eV to phonons, so the emission peaks at 1.12 eV. Of that relaxation, 0.08 eV is the correction for the cell's size, mostly for the ions' polarisation beyond it. The motion and its forces are only those within the cell. By the forces that set off that motion, the phonons' mean energy is 34 meV, and so the Huang–Rhys factor is 15. That makes the band 0.31 eV wide at half its height in the cold, and 0.41 eV at 300 K. The two states' parabolas cross 0.61 eV up, which is the classical barrier to capture without light. Any error in HSE06's gap passes into these energies. Stiff modes rule the phonons' mean energy, so the Huang–Rhys factor is a lower bound. In our tests in GaN, this method's emission peaks were 0.15 to 0.9 eV too low.", "Only the nearest neighbours are listed, so longer bonds may be left out. HSE06 often makes so wide a gap too narrow, by a few tenths of an eV or, in the widest, by over 2 eV, so levels may lie further from one edge or both than is given, and one just inside the true gap may be missed. The edges' error also passes into the formation energies of charged states, and of those with a shallow or localised carrier."]}, "run_times": {"this_property": ["Our DFT code, r²SCAN single point (24 atoms, 16 k-points): 16 s on 4 vCPUs (AMD EPYC).", "Our DFT code, r²SCAN single point (24 atoms, 60 k-points): 18 s on 16 vCPUs (AMD EPYC).", "Our DFT code, r²SCAN single point with band energies, 3 runs (24 atoms, 16 k-points): from 12 s (bands at 19 k-points) to 35 s (bands at 48 k-points) on 16 vCPUs (AMD EPYC), summing to 64 s.", "Our DFT code, HSE06 single point with band energies (24 atoms, 20 k-points, bands at 3 k-points): 5.0 min on 32 vCPUs (Intel Xeon).", "Our DFT code, r²SCAN single point with band energies (24 atoms, 54 k-points, bands at 4 k-points): 11 s on 16 vCPUs (AMD EPYC).", "Our DFT code, r²SCAN DFPT Γ-point phonons, permittivity and Born charges with their ground state (24 atoms, 30 k-points, further k-points of its own for the field's response): 2.4 min on 16 vCPUs (AMD EPYC).", "pydefect, finite-size charge corrections, 11 runs: 2 to 3 s each on 4 vCPUs, summing to 29 s.", "Its runs, timed or not, include those on the perfect crystal, and any on an element, but not those behind its hull of competing phases."]}}